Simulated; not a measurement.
{"formula": "YAu4Bi", "space_group": "F-43m", "property": "relaxed structure and formation energy", "method": {"name": "r²SCAN", "program": "dft", "known_error": "On alloys and other crystals with few anions or none in our tests, it missed measured formation enthalpies by 0.05 eV per atom and volumes by 1.5% on average. Its competing phases and elements may have used any of our builds. Put on one zero, their energies agreed within 0.13 meV per atom in nine of ten, but about one magnetic run in fifty ended in another state."}, "notes": ["A learned potential took the relaxation's first steps, and DFT finished it. No distortion of lower symmetry was looked for, except any that an order of spins or orbitals brings, so the crystal may be unstable against one.", "The hull is built from a list of measured and predicted phases of these elements, in the same method. Most of those were relaxed by a learned potential and then loosely by DFT, which in a few left the potential's cell as it was.", "In our tests the cohesive energies of 22 transition metals missed by 0.4 eV per atom on average, and a compound carries its elements' errors in proportion.", "The states at the Fermi level are averaged over about 0.1 eV.", "The formation energy is relative to hcp Y (ferromagnetic in r²SCAN, unlike the real metal; the moments lower that metal by about 40 meV per Y atom), fcc Au and rhombohedral Bi.", "Our list of phases has no other structure of this formula, so none was compared."], "values": {"formation_energy_eV_per_atom": -0.428, "energy_above_hull_meV_per_atom": 89, "cohesive_energy_eV_per_atom": 3.78, "band_gap_eV": 0.0, "states_at_fermi_level_per_eV_per_atom": 0.13, "unenhanced_sommerfeld_coefficient_mJ_per_K2_per_mol_of_atoms": 0.3, "density_g_per_cm3": 14.19, "volume_Å3_per_atom": 21.17, "magnetic_order": "none", "formation_energy_with_spin_orbit_eV_per_atom": -0.428, "band_gap_with_spin_orbit_eV": 0.0, "states_at_fermi_level_with_spin_orbit_per_eV_per_atom": 0.18, "dimensions_of_bonding": 3, "is_polar": false, "nearest_neighbours_Å": {"Au–Au": 2.81, "Au–Bi": 3.31, "Y–Au": 3.31}, "neighbours": {"Y": "12 Au at 3.31 Å and 4 Bi at 3.46 Å", "Au": "6 Au (3 at 2.81 and 3 at 2.83 Å), 3 Y at 3.31 Å and 3 Bi at 3.31 Å [icosahedron]", "Bi": "12 Au at 3.31 Å and 4 Y at 3.46 Å"}, "lowest_mixture_of_other_formulas": [{"formula": "YAu4", "space_group": "I4/m", "share_of_atoms": 0.833, "formation_energy_eV_per_atom": -0.62, "structure_is_by_analogy": true}, {"formula": "Bi", "share_of_atoms": 0.167}], "energy_above_that_mixture_meV_per_atom": 89}, "structure": {"cell": {"a": 7.98}, "sites": [["Y", "4a", 0, 0, 0], ["Au", "16e", 0.6253, 0.6253, 0.6253], ["Bi", "4c", 0.25, 0.25, 0.25]], "relaxed_in": "r²SCAN", "before_relaxation": {"source": "a calculated one from the Alexandria database", "space_group": "F-43m", "cell": {"a": 8.052}, "sites": [["Y", "4a", 0, 0, 0], ["Au", "16e", 0.6253, 0.6253, 0.6253], ["Bi", "4c", 0.25, 0.25, 0.25]]}}, "notes_on_the_results": {"notes": ["The values with spin–orbit coupling rest on a further run, with no atom moved. All the others leave it out. The coupling's change in the states at the Fermi level is only rough, above all near a band's edge, since its tetrahedra aren't corrected for the bands' curvature. The states vary steeply with energy near the Fermi level, so their average can be far from the density at that level itself.", "No lower state came from starting with parallel or opposed spins.", "It has no gap, as the valence and conduction bands overlap, by at least 0.23 eV.", "With spin–orbit coupling it has no gap, as the valence and conduction bands overlap by at least 0.30 eV. Without it there is none, as they overlap by at least 0.23 eV. The two overlaps come from different k-points, so a change in them needn't all be the coupling's."]}, "run_times": {"relaxation_and_ground_state": ["The learned potential PET-MAD, first guess at the structure, which DFT may not use (6 atoms): 10 s on 4 vCPUs (Intel Xeon).", "r²SCAN single point, 9 runs: from 4 s (6 atoms, 7×7×7 k-mesh, light settings) to 29 s (12 atoms, 216 k-points, spin-polarised, light settings) on 4 vCPUs (AMD EPYC), summing to 75 s.", "r²SCAN single point (12 atoms, 256 k-points, spin-polarised, light settings): 10 s on 16 vCPUs (AMD EPYC).", "r²SCAN relaxation (6 atoms, 7×7×7 k-mesh, 4 steps): 7 s on 4 vCPUs (AMD EPYC).", "r²SCAN single point with band energies, 4 runs (6 atoms, 7×7×7 k-mesh): from 5 s (bands at 9 k-points) to 19 s (bands at 200 k-points) on 4 vCPUs (AMD EPYC), summing to 39 s.", "r²SCAN single point with density of states (6 atoms, 5×5×5 k-mesh, 10×10×10 k-mesh for the density of states): 5 s on 4 vCPUs (AMD EPYC).", "r²SCAN+SOC single point with density of states (6 atoms, 5×5×5 k-mesh, 10×10×10 k-mesh for the density of states): 11 s on 16 vCPUs (Intel Xeon).", "r²SCAN+SOC single point with band energies (6 atoms, 5×5×5 k-mesh, bands at 9 k-points): 8 s on 4 vCPUs (AMD EPYC).", "Together these used 15 vCPU-minutes."]}}